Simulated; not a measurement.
{"property": "core-level binding energies and their shifts (XPS)", "surface": "hydroxylated monoclinic ZrO₂(-111), with 4.5 bridging OH per nm²", "species": "What this step leaves on the surface.", "step": "Surface group's replacement, on hydroxylated monoclinic ZrO₂(-111), with 4.5 bridging OH per nm²: MeSO₃H replaces a surface OH with O₃SMe, releasing H₂O", "equation": "OH* + MeSO₃H → O₃SMe* + H₂O", "notation": "A star marks what is bound to the surface.", "molecules": ["MeSO₃H, methanesulfonic acid", "H₂O, water"], "series": ["Core levels after a step on several surfaces: MeSO₃H replaces a surface OH with O₃SMe, releasing H₂O, changing the surface", "Core levels after a step on hydroxylated monoclinic ZrO₂(-111), with 4.5 bridging OH per nm²: HY replaces a surface OH with Y, releasing H₂O, changing the molecule HY"], "slab": "The slab was cut from the bulk crystal, with 3 trilayers, of which the lowest is held. Water was split on it, at places that were sought with the learned potential PET-MAD and ranked in r²SCAN+rVV10. Its back has the same ending, which is held too. Here its cell has 80 O, 36 Zr, 14 H, C and S in all, on 1.33 nm², which makes 0.75 of the added species per nm². Every OH bridges two Zr, whereas half of those on the like face of HfO₂ are terminal, so the two differ in their sites as well as their cation.", "definition": "A binding energy is the energy that takes one electron out of that atom's core shell, with the other electrons relaxed and the nuclei held, as in the main line of an X-ray photoelectron spectrum (XPS). It counts from the clean face's vacuum level, with the substrate's own lines held where they are on the clean face, as spectra are aligned in practice. A measured spectrum counts from the sample's Fermi level, and so lies several eV lower, so it's the distances between the lines here, the substrate's included, that compare with one. A shift is this line less the other, so that a positive one is a higher binding energy. Its initial-state part is the change in the depth of the shell's Kohn–Sham level without a hole, and its final-state part is the rest, which is negative where the hole is better screened. Satellites, multiplets and vibrations are left out.", "method": "Plane-wave PAW DFT in VASP 6.6.1, in r²SCAN, HSE06 and PBEsol, all on that one structure, with a cutoff of 450 eV, real-space projectors, Gaussian smearing of 0.05 eV, the Γ point, and the Coulomb kernel cut off across the vacuum. The PAW files are O, Zr_sv, H, C and S_GW. Each energy is the difference of two self-consistent total energies, with and without the hole (ΔSCF). The hole is spherical and has no spin, and the rest of the core is frozen. The runs have no spin. The electron leaves the slab. Our own classical correction turns the thin slab, with a hole in every cell, into a thick solid with one hole. It treats the hole as a charge in a layered dielectric (after Komsa and Pasquarello, Phys. Rev. Lett. 110, 095505, 2013), whose permittivity is the slab's own answer to a field in r²SCAN. With a hole the bands' fillings are held, with few or no empty bands, so VASP's warnings of too few bands and of their order are expected. The energy is minimised until a step gains under 3 meV, or for at most 16 steps (twice, if those still gain over 30), in PBEsol from the ground state's orbitals, and then in each other functional from the last one's. That aims at the state which grows out of the ground state, though where the hole pulls an empty level down, electrons can drift into it. Charges are Bader's, from critic2, and count the hole's own. They're only a rough guide to a shift, since a hole makes its atom's basin swell, and the border between two atoms of one element moves easily. So a species' gain of Bader electrons overstates what the hole draws from the slab, most of all where its atom is bonded to the surface. A bond here is a distance within about 0.4 Å of the sum of two covalent radii.", "scale": "The calculation gives only differences, so each functional is made to match one measured line of each element, which no shift depends on: O 1s at 539.9 eV in H2O gas (as given by Ozaki et al., 2016); S 2p3/2 at 170.2 eV in H2S gas (as given by Jolly, 1980); C 1s at 290.84 eV in CH4 gas (as given by Wang and Chong, 2025); Zr 3d5/2 at 178.8 eV from the Fermi level in zirconium (as given by the X-Ray Data Booklet), with HSE06 made to match r²SCAN on ZrCl4 gas instead. ", "known_errors": "Our lab check was on OH, water and small molecules on oxides, half of them on TiO₂. r²SCAN missed 14 measured shifts between two lines of one element in one sample by 0.30 eV on average, or 11% of their mean size (HSE06 by 0.31 eV and PBEsol by 0.29 eV), and by 1.1 at most, and had the right sign in 14 of the 14 of 0.2 eV or more. It missed 4 distances between lines of unlike elements by 0.34 eV on average, or 0.16% (HSE06 by 0.26 eV and PBEsol by 0.53 eV), and by 0.5 at most. That met our own marks. It had no case like this one, with such a species on this sort of substrate, so these values' errors may be larger. A transition metal's own line in a compound is less sure: r²SCAN missed 6 measured shifts of Ti, Cr, Fe and Co between gases by 0.45 eV on average, or 18% (HSE06 by 0.30 eV). The scale of Zr is set in a metallic crystal, and carries over to other materials less well. On such scales r²SCAN's binding energies of gases were off from measurements by -0.1 to +0.1 eV for Sn, -1.2 to -0.3 eV for Ti, -1.1 to -0.3 eV for Cr, +0.3 to +0.4 eV for Fe and +0.2 to +0.9 eV for Co (at most 0.3%), and no other element was tested. A distance between such a line and another element's has that error too, and shifts between like compounds should be surer. On the molecules by which we chose the PAW files, r²SCAN's shifts differed on average from those of all-electron PySCF, whose whole core relaxes, by 0.03 eV for O (2%; 8 molecules; 0.05 eV in the final-state part alone), 0.29 eV for S (6%; 6 molecules; 0.05 eV in the final-state part alone), 0.05 eV for C (1%; 10 molecules; 0.03 eV in the final-state part alone) and 0.05 eV for Zr (2%; 4 molecules; 0.05 eV in the final-state part alone). In tests on a few insulators and semiconductors, a line moved by 0.03 eV on average and 0.16 at most with the holes twice as far apart, at the same coverage (21 holes, in PBEsol); by 0.03 eV on average and 0.10 at most with a thicker slab (9 holes, in PBEsol); by 0.01 eV on average and 0.08 at most with a finer k-mesh (15 holes, in PBEsol); by 0.03 eV on average and 0.13 at most with a cutoff of 600 eV and exact projectors (9 holes, in r²SCAN). Between our thin slabs of one compound, the distance of the substrate's own lines from each other varies by up to about 0.4 eV (0.7 in SrTiO₃). No shift of a surface species from a free molecule was checked against measurements, and such a one also has the error of the face's vacuum level. The lines are for this coverage, and include the field of the species in the other cells. In three PBEsol tests outside metals, a quarter of the coverage moved a line by 0.14 to 0.37 eV, or 14 to 27% of the species' change to the vacuum level. A line also depends on its structure: bonds 0.02 Å shorter moved one molecule's Hf 4f by 0.22 eV.", "substrate": {"about": "Its own lines are of a hole on one atom near the clean slab's middle, which is only 5 Å under its outermost atoms, moved by their initial-state shifts to the mean of that element's atoms there.", "binding_energy_eV": {"Zr 3d5/2": {"r²SCAN": 186.1, "HSE06": 186.12, "PBEsol": 185.78}, "O 1s": {"r²SCAN": 534.66, "HSE06": 534.63, "PBEsol": 534.83}}, "standard_deviation_of_those_atoms'_levels_in_r²SCAN_eV": {"Zr": 0.05, "O": 0.22}, "electronic_permittivity_in_the_slab's_middle_in_r²SCAN": 4.9, "change_of_the_vacuum_level_from_the_clean_face's_in_r²SCAN_eV": -0.41}, "lines": [{"line": "O 1s", "atom": "O1", "which_is": "O in CH3O3S, bonded to S, and to Zr of the surface", "atoms_like_it_with_itself": 3, "bond_lengths_ang": {"S": [1.47], "surface Zr": [2.35]}, "height_over_the_clean_face's_outermost_heavy_atom_ang": 0.6, "binding_energy_eV": {"r²SCAN": 537.13, "HSE06": 537.13, "PBEsol": 537.14}, "shifts": [{"from": "the substrate's own line", "eV": {"r²SCAN": 2.46, "HSE06": 2.5, "PBEsol": 2.31}, "initial-state_part_in_r²SCAN_eV": 1.24, "final-state_part_in_r²SCAN_eV": 1.22}, {"from": "free MeSO3H's O bonded to S", "eV": {"r²SCAN": -1.31, "HSE06": -1.31, "PBEsol": -1.38}, "initial-state_part_in_r²SCAN_eV": 0.36, "final-state_part_in_r²SCAN_eV": -1.67}], "in_r²SCAN": {"bader_charge_without_and_with_the_hole_e": [-1.37, -0.78], "species'_gain_of_bader_electrons_with_the_hole": 0.17, "range_of_the_like_atoms'_initial-state_shifts_from_this_one_eV": [-0.14, 0.1], "correction_for_the_hole's_images_already_included_eV": 2.58}}, {"line": "S 2p3/2", "atom": "S2", "which_is": "S in CH3O3S, bonded to 3 O and C", "atoms_like_it_with_itself": 1, "bond_lengths_ang": {"O": [1.46, 1.47, 1.49], "C": [1.76]}, "height_over_the_clean_face's_outermost_heavy_atom_ang": 1.1, "binding_energy_eV": {"r²SCAN": 173.57, "HSE06": 173.78, "PBEsol": 173.2}, "shifts": [{"from": "free MeSO3H's S bonded to 3 O and C", "eV": {"r²SCAN": -1.29, "HSE06": -1.29, "PBEsol": -1.35}, "initial-state_part_in_r²SCAN_eV": 0.25, "final-state_part_in_r²SCAN_eV": -1.54}], "in_r²SCAN": {"bader_charge_without_and_with_the_hole_e": [3.21, 2.34], "species'_gain_of_bader_electrons_with_the_hole": 0.17, "correction_for_the_hole's_images_already_included_eV": 2.64}}, {"line": "C 1s", "atom": "C3", "which_is": "C in CH3O3S, bonded to 3 H and S", "atoms_like_it_with_itself": 1, "bond_lengths_ang": {"H": [1.09, 1.09, 1.09], "S": [1.76]}, "height_over_the_clean_face's_outermost_heavy_atom_ang": 2.8, "binding_energy_eV": {"r²SCAN": 291.09, "HSE06": 291.17, "PBEsol": 291.03}, "shifts": [{"from": "free MeSO3H's C bonded to 3 H and S", "eV": {"r²SCAN": -1.04, "HSE06": -1.03, "PBEsol": -1.07}, "initial-state_part_in_r²SCAN_eV": 0.06, "final-state_part_in_r²SCAN_eV": -1.1}], "in_r²SCAN": {"bader_charge_without_and_with_the_hole_e": [-0.17, -1.2], "species'_gain_of_bader_electrons_with_the_hole": 0.13, "correction_for_the_hole's_images_already_included_eV": 2.88}}, {"line": "Zr 3d5/2", "atom": "Zr4", "which_is": "surface Zr bonded to 6 O, and to O of the species", "atoms_like_it_with_itself": 1, "bond_lengths_ang": {"O": [2.03, 2.05, 2.09, 2.14, 2.19, 2.29], "species O": [2.35]}, "height_over_the_clean_face's_outermost_heavy_atom_ang": -1.6, "binding_energy_eV": {"r²SCAN": 185.85, "HSE06": 185.85, "PBEsol": 185.55}, "shifts": [{"from": "the substrate's own line", "eV": {"r²SCAN": -0.26, "HSE06": -0.28, "PBEsol": -0.23}, "initial-state_part_in_r²SCAN_eV": -0.39, "final-state_part_in_r²SCAN_eV": 0.13}], "in_r²SCAN": {"bader_charge_without_and_with_the_hole_e": [2.65, 2.72], "correction_for_the_hole's_images_already_included_eV": 2.23}}, {"line": "Zr 3d5/2", "atom": "Zr5", "which_is": "surface Zr bonded to 6 O, and to O of the species", "atoms_like_it_with_itself": 1, "bond_lengths_ang": {"O": [2.06, 2.11, 2.11, 2.19, 2.2, 2.22], "species O": [2.3]}, "height_over_the_clean_face's_outermost_heavy_atom_ang": -1.8, "binding_energy_eV": {"r²SCAN": 186.33, "HSE06": 186.38, "PBEsol": 186.0}, "shifts": [{"from": "the substrate's own line", "eV": {"r²SCAN": 0.23, "HSE06": 0.25, "PBEsol": 0.22}, "initial-state_part_in_r²SCAN_eV": 0.16, "final-state_part_in_r²SCAN_eV": 0.07}], "in_r²SCAN": {"bader_charge_without_and_with_the_hole_e": [2.66, 2.71], "correction_for_the_hole's_images_already_included_eV": 2.23}}, {"line": "Zr 3d5/2", "atom": "Zr6", "which_is": "surface Zr bonded to 7 O, and to O of the species", "atoms_like_it_with_itself": 1, "bond_lengths_ang": {"O": "2.14 to 2.36", "species O": [2.65]}, "height_over_the_clean_face's_outermost_heavy_atom_ang": -1.2, "binding_energy_eV": {"r²SCAN": 186.57, "HSE06": 186.61, "PBEsol": 186.22}, "shifts": [{"from": "the substrate's own line", "eV": {"r²SCAN": 0.46, "HSE06": 0.48, "PBEsol": 0.44}, "initial-state_part_in_r²SCAN_eV": 0.4, "final-state_part_in_r²SCAN_eV": 0.06}], "in_r²SCAN": {"bader_charge_without_and_with_the_hole_e": [2.71, 2.75], "correction_for_the_hole's_images_already_included_eV": 2.25}}, {"line": "Zr 3d5/2", "atom": "Zr7", "which_is": "surface Zr bonded to 6 O", "atoms_like_it_with_itself": 1, "bond_lengths_ang": {"O": [1.97, 2.16, 2.17, 2.17, 2.19, 2.2]}, "height_over_the_clean_face's_outermost_heavy_atom_ang": -1.4, "binding_energy_eV": {"r²SCAN": 186.49, "HSE06": 186.55, "PBEsol": 186.15}, "shifts": [{"from": "the substrate's own line", "eV": {"r²SCAN": 0.38, "HSE06": 0.42, "PBEsol": 0.37}, "initial-state_part_in_r²SCAN_eV": 0.28, "final-state_part_in_r²SCAN_eV": 0.1}], "in_r²SCAN": {"bader_charge_without_and_with_the_hole_e": [2.64, 2.68], "correction_for_the_hole's_images_already_included_eV": 2.21}}], "agreement_of_the_functionals": {"shifts_whose_sign_they_agree_on": 8, "shifts_whose_sign_they_disagree_on": 0, "their_mean_span": "0.07 eV, or 7% of the shifts' mean size"}, "clean_face's_top_atoms'_binding_energies_in_r²SCAN_eV": ["O bonded to H and 2 Zr, 0.0 Å deep: 535.68", "O bonded to H and 2 Zr, 0.3 Å deep: 536.22", "Zr bonded to 7 O, 1.2 Å deep: 186.55", "O bonded to 3 Zr, 1.2 Å deep: 534.07", "Zr bonded to 6 O, 1.7 Å deep: 185.88", "O bonded to 4 Zr, 2.6 Å deep: 534.58", "Zr bonded to 7 O, 2.0 Å deep: 186.24", "O bonded to 3 Zr, 1.8 Å deep: 534.34", "O bonded to 3 Zr, 2.8 Å deep: 534.17"], "structure": {"about": "In Å, with z along the outward normal. The atoms with lines are numbered, and the rest of the species and the slab's nearest atoms follow.", "cell_ang": [[11.97, 0.0, 0.0], [-4.981, 11.115, 0.0], [0.0, 0.0, 24.0]], "atoms": ["O1 0.00 0.00 0.00", "S2 0.74 -1.17 0.50", "C3 1.09 -0.82 2.19", "Zr4 -0.66 0.02 -2.25", "Zr5 2.45 -1.22 -2.40", "Zr6 -0.91 -3.41 -1.82", "Zr7 5.52 0.30 -2.01", "O 2.08 -1.29 -0.13", "O -0.03 -2.41 0.48", "H 1.65 0.11 2.23", "H 1.67 -1.64 2.59", "H 0.14 -0.72 2.71", "O 6.56 -0.40 -3.53", "O -0.66 -0.28 -4.26", "O -1.04 2.02 -1.96", "O 0.49 -1.84 -2.23", "O -1.93 -1.49 -1.56", "O 2.91 -3.18 -3.01", "O 1.39 0.61 -2.32", "H 1.26 -3.94 -0.25", "O 0.19 -4.23 -3.47", "O 3.73 0.37 -3.23", "O 4.49 -1.58 -1.66", "O 4.43 2.12 -1.54", "O -2.55 -3.32 -3.26", "O 6.96 1.94 -1.82", "O 7.16 -0.68 -0.94", "O -1.71 -5.47 -1.85", "O 2.10 -1.25 -4.60", "O 0.86 -4.44 -0.97", "O -2.78 0.50 -2.98", "O -2.91 -3.82 -0.64", "H 1.08 2.23 -0.46", "H 7.69 -0.05 -0.44", "H -3.34 -3.06 -0.23", "Zr -3.78 -4.87 -2.33"]}, "run_times": ["the ground state of a slab in VASP, in PBEsol and then r²SCAN and then HSE06, with its answer to a field (132 atoms): 2,847 s on 16 vCPUs (Intel Xeon).", "a core hole of a slab in VASP, in PBEsol and then r²SCAN and then HSE06, 7 runs (132 atoms): 1,685 to 2,565 s each on 16 vCPUs (AMD EPYC, Intel Xeon)."]}